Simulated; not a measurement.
{"subject": "Diffusion of H as an interstitial, at charge +1, along the (-101) twin boundary of HfO2 (monoclinic)", "series": ["Interstitials diffusing along the (-101) twin boundary of HfO2 (monoclinic), in which the moving element or its charge changes", "Diffusion of H as an interstitial, at charge +1, along grain boundaries of HfO2 (monoclinic), in which the boundary changes"], "method": "Plane-wave PAW r²SCAN, at a cutoff of 540 eV, with no spin–orbit coupling, zero-point energy, tunnelling or entropy. The periodic cell has 192 sites and one defect, 8.5 Å from its images. Its size is fixed, as are the atoms at its second boundary, 15.9 Å away. The perfect crystal's cell has 240 sites, and meshes that are about as dense. A learned potential proposed the defect's forms and the hops between them, some of several atoms at once, within about 4.5 Å of the boundary. An optimiser of ours then relaxed on r²SCAN's forces the forms that might be lowest, and the forms and saddles of the lowest routes, aiming at 0.03 eV/Å, on 3 k-points and with a Gaussian smearing of 0.01 eV. Those runs had no spin. Hops in which atoms pass from site to site in a ring round the cell were left out. Each relaxed hop was traced from end to end, in steps that move no atom by more than about 0.7 Å, so a short one may have no points but its ends and its top. No frequencies were calculated. Each energy is a single point on 3 k-points, with a search for lower electronic states, extrapolated from a smearing of 0.01 eV. In the hybrids that search is the program's lighter one. The other methods are such single points on r²SCAN's deciding structures, on 3 k-points, scaled to their own volume of HfO2: HSE06 (510 eV, lengths × 1), DD-PBE0 (510 eV, lengths × 1.001) and PBEsol (510 eV, lengths × 0.9974). Lengths, charges and moments are r²SCAN's. DD-PBE0 is a dielectric-dependent hybrid, whose share of exact exchange, 0.22, is one over r²SCAN's electronic permittivity of the host. The cell's charge is fixed, on a uniform background, with no correction for its images. Levels are means over the k-points, counted from the perfect crystal's valence edge. One with little share near the defect is the host's. The cell's charge bends the bands, and so shifts them by tenths of an eV or more. A route is a chain of hops that carries H on without end, at least partly along the named direction, and its migration barrier is its highest point over that defect's lowest form. Each migration barrier counts from the lowest state in its own cell, so where the boundary binds the mover it can have a higher one than the crystal and still carry more.", "known_errors": "In random cases with a gap, a second search, twice as hard and on another potential, changed the easiest direction's value by 0.14 eV on average (10% of the mean value), and by over 0.1 eV in 2 of 12, and the other direction's by 0.05 eV on average (3% of the mean value), and by over 0.1 eV in 1 of 10. In tests, mostly of metals' grain boundaries, a new search in a cell of about twice the area changed the easiest direction's value by 0.15 eV on average (8% of the mean value), and by over 0.1 eV in 7 of 12, and the other direction's by 0.13 eV on average (6% of the mean value), and by over 0.1 eV in 3 of 11. One ordered boundary or interface at 0 K isn't a real one, which is more disordered and has many routes.", "lab_check": "This sort missed its lab check, of migration barriers in oxides. The mean error of r²SCAN was 2.69 eV for 6 measured activation energies, none in HfO₂ (75% of their size, with all of ours too low). Differences between movers in one oxide were off by 2.33 eV, or 166% of their measured size. A measured one can include the cost of forming the defect, which a migration barrier doesn't.", "clean_boundary": {"method": "r²SCAN", "crystal": "monoclinic", "disorientation_deg": 180.0, "energy_J_m2": 0.742, "excess_volume_A": 0.06, "roomiest_hole_radius_A": 2.21, "roomiest_hole_radius_in_the_bulk_A": 2.03, "repeat_in_coincidence_cells": 1, "found_by": "A search of 1,630 trials on interatomic potentials, ranked by the learned PET-MAD, varied the grains' slide, the boundary's number of atoms and its repeat, at the crystal's composition. r²SCAN relaxed the lowest candidates, and this is the lowest of those that ended soundly, or the simplest that ties with it."}, "gap_of_the_perfect_crystal_eV": {"r²SCAN": 4.59, "HSE06": 5.68, "DD-PBE0": 6.15, "PBEsol": 4.0}, "in_the_perfect_crystal": [{"defect": "H as an interstitial", "searched": {"PET-MAD": {"starts": 88, "forms": 6, "paths": 72}, "r²SCAN": {"forms": 5, "paths": 2}}, "forms": [{"form": "A", "H": {"neighbours_A": {"O": [0.98]}, "next_atom_beyond_those_A": 1.94, "Voronoi_volume_A3": 8.5, "Bader_charge_e": 0.59}, "levels": {"r²SCAN": {"highest_filled": {"eV": 0.03, "share_near_the_defect": 0.03}, "lowest_empty": {"eV": 4.73, "share_near_the_defect": 0.13}}, "HSE06": {"highest_filled": {"eV": 0.04, "share_near_the_defect": 0.03}, "lowest_empty": {"eV": 5.85, "share_near_the_defect": 0.13}}}, "over_the_lowest_form_eV": {"r²SCAN": 0.0}}, {"form": "B", "H": {"neighbours_A": {"O": [0.97]}, "next_atom_beyond_those_A": 2.08, "Voronoi_volume_A3": 8.5, "Bader_charge_e": 0.59}, "levels": {"r²SCAN": {"highest_filled": {"eV": 0.03, "share_near_the_defect": 0.03}, "lowest_empty": {"eV": 4.74, "share_near_the_defect": 0.09}}}, "over_the_lowest_form_eV": {"r²SCAN": 0.07}}], "main_hops": [{"hop": 1, "between_forms": ["A", "B"], "atoms_that_move_A": [["H", 2.07]], "H_at_the_top": {"neighbours_A": {"O": [1.19, 1.25]}, "next_atom_beyond_those_A": 2.12, "Voronoi_volume_A3": 7.7, "Bader_charge_e": 0.59}, "levels": {"r²SCAN": {"highest_filled": {"eV": 0.03, "share_near_the_defect": 0.05}, "lowest_empty": {"eV": 4.74, "share_near_the_defect": 0.13}}}, "top_over_its_two_ends_eV": {"r²SCAN": [0.41, 0.35]}, "top_over_the_lowest_form_eV": {"r²SCAN": 0.41}}, {"hop": 2, "between_forms": ["A", "B"], "atoms_that_move_A": [["H", 2.32]], "H_at_the_top": {"neighbours_A": {"O": [0.98]}, "next_atom_beyond_those_A": 1.95, "Voronoi_volume_A3": 7.6, "Bader_charge_e": 0.6}, "levels": {"r²SCAN": {"highest_filled": {"eV": 0.03, "share_near_the_defect": 0.05}, "lowest_empty": {"eV": 4.73, "share_near_the_defect": 0.18}}, "HSE06": {"highest_filled": {"eV": 0.04, "share_near_the_defect": 0.05}, "lowest_empty": {"eV": 5.85, "share_near_the_defect": 0.18}}}, "top_over_its_two_ends_eV": {"r²SCAN": [0.53, 0.46]}, "top_over_the_lowest_form_eV": {"r²SCAN": 0.53}}], "lowest_route_in_any_direction": {"hops_in_a_repeat": 4, "repeat_A": 5.29, "highest_hop": 2, "migration_barrier_eV": {"r²SCAN": 0.53, "HSE06": 0.53, "DD-PBE0": 0.53, "PBEsol": 0.51}}}], "at_the_boundary": [{"defect": "H as an interstitial", "searched": {"PET-MAD": {"starts": 175, "forms": 27, "paths": 175}, "r²SCAN": {"forms": 21, "paths": 10, "further_tops_looked_at": 2}}, "forms": [{"form": "A", "H": {"height_A": 1.62, "neighbours_A": {"O": [0.98]}, "next_atom_beyond_those_A": 1.93, "Voronoi_volume_A3": 8.0, "Bader_charge_e": 0.6}, "levels": {"r²SCAN": {"highest_filled": {"eV": 0.21, "share_near_the_defect": 0.0}, "lowest_empty": {"eV": 4.44, "share_near_the_defect": 0.35}}, "HSE06": {"highest_filled": {"eV": 0.21, "share_near_the_defect": 0.0}, "lowest_empty": {"eV": 5.54, "share_near_the_defect": 0.36}}}, "over_the_lowest_form_eV": {"r²SCAN": 0.0}}, {"form": "B", "H": {"height_A": 2.23, "neighbours_A": {"O": [0.99]}, "next_atom_beyond_those_A": 1.82, "Voronoi_volume_A3": 7.9, "Bader_charge_e": 0.61}, "levels": {"r²SCAN": {"highest_filled": {"eV": 0.2, "share_near_the_defect": 0.0}, "lowest_empty": {"eV": 4.46, "share_near_the_defect": 0.36}}}, "over_the_lowest_form_eV": {"r²SCAN": 0.11}}, {"form": "C", "H": {"height_A": 3.95, "neighbours_A": {"O": [0.97]}, "next_atom_beyond_those_A": 2.14, "Voronoi_volume_A3": 8.7, "Bader_charge_e": 0.58}, "levels": {"r²SCAN": {"highest_filled": {"eV": 0.21, "share_near_the_defect": 0.0}, "lowest_empty": {"eV": 4.47, "share_near_the_defect": 0.23}}}, "over_the_lowest_form_eV": {"r²SCAN": 0.29}}, {"form": "D", "H": {"height_A": 0.34, "neighbours_A": {"O": [0.97]}, "next_atom_beyond_those_A": 1.79, "Voronoi_volume_A3": 7.7, "Bader_charge_e": 0.58}, "levels": {"r²SCAN": {"highest_filled": {"eV": 0.23, "share_near_the_defect": 0.0}, "lowest_empty": {"eV": 4.45, "share_near_the_defect": 0.3}}}, "over_the_lowest_form_eV": {"r²SCAN": 0.34}}, {"form": "E", "H": {"height_A": 3.6, "neighbours_A": {"O": [0.98]}, "next_atom_beyond_those_A": 1.87, "Voronoi_volume_A3": 8.5, "Bader_charge_e": 0.6}, "levels": {"r²SCAN": {"highest_filled": {"eV": 0.2, "share_near_the_defect": 0.0}, "lowest_empty": {"eV": 4.49, "share_near_the_defect": 0.27}}}, "over_the_lowest_form_eV": {"r²SCAN": 0.46}}, {"form": "F", "H": {"height_A": 0.52, "neighbours_A": {"O": [0.99]}, "next_atom_beyond_those_A": 1.67, "Voronoi_volume_A3": 7.6, "Bader_charge_e": 0.59}, "levels": {"r²SCAN": {"highest_filled": {"eV": 0.21, "share_near_the_defect": 0.0}, "lowest_empty": {"eV": 4.41, "share_near_the_defect": 0.36}}}, "over_the_lowest_form_eV": {"r²SCAN": 0.76}}, {"form": "G", "H": {"height_A": 0.41, "neighbours_A": {"O": [1.01]}, "next_atom_beyond_those_A": 1.59, "Voronoi_volume_A3": 7.5, "Bader_charge_e": 0.6}, "levels": {"r²SCAN": {"highest_filled": {"eV": 0.21, "share_near_the_defect": 0.0}, "lowest_empty": {"eV": 4.49, "share_near_the_defect": 0.31}}}, "over_the_lowest_form_eV": {"r²SCAN": 0.81}}], "main_hops": [{"hop": 1, "between_forms": ["B", "A"], "atoms_that_move_A": [["H", 0.85]], "H_at_the_top": {"height_A": 1.93, "neighbours_A": {"O": [1.23, 1.25]}, "next_atom_beyond_those_A": 2.22, "Voronoi_volume_A3": 7.3, "Bader_charge_e": 0.6}, "levels": {"r²SCAN": {"highest_filled": {"eV": 0.22, "share_near_the_defect": 0.0}, "lowest_empty": {"eV": 4.46, "share_near_the_defect": 0.37}}}, "top_over_its_two_ends_eV": {"r²SCAN": [0.18, 0.29]}, "top_over_the_lowest_form_eV": {"r²SCAN": 0.29}}, {"hop": 2, "between_forms": ["C", "E"], "atoms_that_move_A": [["H", 1.14]], "H_at_the_top": {"height_A": 3.44, "neighbours_A": {"O": [1.21, 1.25]}, "next_atom_beyond_those_A": 2.15, "Voronoi_volume_A3": 7.7, "Bader_charge_e": 0.6}, "levels": {"r²SCAN": {"highest_filled": {"eV": 0.21, "share_near_the_defect": 0.0}, "lowest_empty": {"eV": 4.45, "share_near_the_defect": 0.36}}}, "top_over_its_two_ends_eV": {"r²SCAN": [0.4, 0.23]}, "top_over_the_lowest_form_eV": {"r²SCAN": 0.68}}, {"hop": 3, "between_forms": ["B", "C"], "atoms_that_move_A": [["H", 2.4]], "H_at_the_top": {"height_A": 3.0, "neighbours_A": {"O": [0.98]}, "next_atom_beyond_those_A": 1.88, "Voronoi_volume_A3": 7.3, "Bader_charge_e": 0.61}, "levels": {"r²SCAN": {"highest_filled": {"eV": 0.21, "share_near_the_defect": 0.0}, "lowest_empty": {"eV": 4.47, "share_near_the_defect": 0.47}}}, "top_over_its_two_ends_eV": {"r²SCAN": [0.67, 0.5]}, "top_over_the_lowest_form_eV": {"r²SCAN": 0.78}}, {"hop": 4, "between_forms": ["F", "D"], "atoms_that_move_A": [["H", 1.91]], "H_at_the_top": {"height_A": 0.53, "neighbours_A": {"O": [0.99]}, "next_atom_beyond_those_A": 1.75, "Voronoi_volume_A3": 7.5, "Bader_charge_e": 0.58}, "levels": {"r²SCAN": {"highest_filled": {"eV": 0.21, "share_near_the_defect": 0.0}, "lowest_empty": {"eV": 4.41, "share_near_the_defect": 0.48}}}, "top_over_its_two_ends_eV": {"r²SCAN": [0.09, 0.5]}, "top_over_the_lowest_form_eV": {"r²SCAN": 0.85}}, {"hop": 5, "between_forms": ["G", "F"], "atoms_that_move_A": [["H", 0.6]], "H_at_the_top": {"height_A": 0.51, "neighbours_A": {"O": [1.21, 1.22]}, "next_atom_beyond_those_A": 2.16, "Voronoi_volume_A3": 7.2, "Bader_charge_e": 0.6}, "levels": {"r²SCAN": {"highest_filled": {"eV": 0.21, "share_near_the_defect": 0.0}, "lowest_empty": {"eV": 4.44, "share_near_the_defect": 0.33}}}, "top_over_its_two_ends_eV": {"r²SCAN": [0.09, 0.15]}, "top_over_the_lowest_form_eV": {"r²SCAN": 0.9}}, {"hop": 6, "between_forms": ["G", "D"], "atoms_that_move_A": [["H", 2.11]], "H_at_the_top": {"height_A": 0.49, "neighbours_A": {"O": [1.19, 1.27]}, "next_atom_beyond_those_A": 2.07, "Voronoi_volume_A3": 7.2, "Bader_charge_e": 0.59}, "levels": {"r²SCAN": {"highest_filled": {"eV": 0.23, "share_near_the_defect": 0.0}, "lowest_empty": {"eV": 4.47, "share_near_the_defect": 0.39}}, "HSE06": {"highest_filled": {"eV": 0.24, "share_near_the_defect": 0.0}, "lowest_empty": {"eV": 5.57, "share_near_the_defect": 0.39}}}, "top_over_its_two_ends_eV": {"r²SCAN": [0.25, 0.73]}, "top_over_the_lowest_form_eV": {"r²SCAN": 1.07}}, {"hop": 7, "between_forms": ["A", "E"], "atoms_that_move_A": [["H", 2.97]], "H_at_the_top": {"height_A": 3.08, "neighbours_A": {"O": [0.98]}, "next_atom_beyond_those_A": 1.94, "Voronoi_volume_A3": 7.7, "Bader_charge_e": 0.59}, "levels": {"r²SCAN": {"highest_filled": {"eV": 0.2, "share_near_the_defect": 0.0}, "lowest_empty": {"eV": 4.48, "share_near_the_defect": 0.52}}, "HSE06": {"highest_filled": {"eV": 0.2, "share_near_the_defect": 0.0}, "lowest_empty": {"eV": 5.58, "share_near_the_defect": 0.52}}}, "top_over_its_two_ends_eV": {"r²SCAN": [1.11, 0.65]}, "top_over_the_lowest_form_eV": {"r²SCAN": 1.11}}], "lowest_route_along_[010]": {"hops_in_a_repeat": 4, "repeat_A": {"[010]": 5.18, "[-10-1]": 0.0}, "highest_hop": 7, "migration_barrier_eV": {"r²SCAN": 1.11, "HSE06": 1.12, "DD-PBE0": 1.12, "PBEsol": 1.07}}, "lowest_route_along_[-10-1]": {"hops_in_a_repeat": 6, "repeat_A": {"[010]": 0.0, "[-10-1]": 6.73}, "highest_hop": 6, "migration_barrier_eV": {"r²SCAN": 1.07, "HSE06": 1.09, "DD-PBE0": 1.08, "PBEsol": 0.96}}}], "result": {"in the perfect crystal": {"migration_barrier_eV": {"r²SCAN": 0.53, "HSE06": 0.53, "DD-PBE0": 0.53, "PBEsol": 0.51}}, "along [010]": {"migration_barrier_eV": {"r²SCAN": 1.11, "HSE06": 1.12, "DD-PBE0": 1.12, "PBEsol": 1.07}}, "along [-10-1]": {"migration_barrier_eV": {"r²SCAN": 1.07, "HSE06": 1.09, "DD-PBE0": 1.08, "PBEsol": 0.96}}, "easiest_direction_less_the_perfect_crystal_eV": {"r²SCAN": 0.54, "HSE06": 0.56, "DD-PBE0": 0.55, "PBEsol": 0.45}, "agreement": "The methods agree on the sign. In r²SCAN, HSE06, DD-PBE0 and PBEsol the migration barrier is higher along the boundary. They span 0.11 eV, or 20% of the largest. A charged cell gives no segregation energy, so this doesn't say whether the boundary carries more or less than the crystal. A barrier can be higher only because the defect is bound.", "log10_rates": {"about": "The common logarithm of (kT/h) exp(−E/kT), per second, with that migration barrier as E. The prefactor is assumed, and entropies and correlation are left out, so it may be off by a few powers of ten. It's for a defect that is already there.", "at_400_C": {"easiest direction": {"r²SCAN": 5.1, "HSE06": 5.0, "DD-PBE0": 5.1, "PBEsol": 6.0, "spread": 1.0}, "perfect crystal": {"r²SCAN": 9.2, "HSE06": 9.2, "DD-PBE0": 9.2, "PBEsol": 9.3, "spread": 0.1}}, "at_1000_C": {"easiest direction": {"r²SCAN": 9.2, "HSE06": 9.1, "DD-PBE0": 9.1, "PBEsol": 9.6, "spread": 0.5}, "perfect crystal": {"r²SCAN": 11.3, "HSE06": 11.3, "DD-PBE0": 11.3, "PBEsol": 11.4, "spread": 0.1}}}}, "structures": {"of": "H as an interstitial, at the boundary, relaxed in r²SCAN", "cell_A": [[5.1817, 6.7285, 0.0], [-5.1817, 6.7285, 0.0], [-0.0167, 0.0, 31.8787]], "boundary_at_z_A": 15.94, "symbols": "Hf O O O Hf O O Hf O O O Hf Hf O O O Hf O O Hf O O O Hf O Hf O O Hf O O Hf O O Hf O O Hf O O Hf O O Hf O O Hf O O Hf O O Hf O O Hf O O Hf O O Hf O O O Hf Hf O O O Hf O O Hf O O Hf O O Hf O O Hf O O Hf O O Hf O O Hf O O Hf O O Hf O O Hf O O Hf O O Hf O O Hf O O Hf O O Hf O O Hf O O Hf O O Hf O O Hf O O Hf O O Hf O O Hf O O Hf O O Hf O O Hf O O O Hf Hf O O O Hf O O Hf O O Hf O O Hf O O Hf O O Hf O O Hf O O Hf O O Hf O O Hf O O Hf O O Hf O O Hf O H", "lowest_form_A": [[0.21, 5.35, 0.28], [1.34, 3.4, 0.32], [1.04, 0.57, 0.55], [3.63, 2.12, 1.24], [2.77, 0.28, 1.68], [3.86, 5.07, 1.89], [1.31, 1.71, 29.99], [2.4, 3.64, 30.2], [1.54, 5.49, 30.64], [4.13, 3.94, 31.33], [3.83, 0.04, 31.56], [4.97, 1.99, 31.6], [0.21, 12.08, 0.28], [1.34, 10.13, 0.32], [1.04, 7.3, 0.55], [3.63, 8.85, 1.24], [2.77, 7.01, 1.68], [3.86, 11.8, 1.89], [1.31, 8.43, 29.99], [2.4, 10.37, 30.2], [1.54, 12.22, 30.64], [4.13, 10.67, 31.33], [3.83, 6.77, 31.56], [4.97, 8.72, 31.6], [1.32, 5.33, 2.1], [2.43, 3.5, 2.24], [1.69, 1.63, 2.84], [4.24, 0.44, 3.19], [4.96, 5.26, 3.73], [3.92, 3.28, 3.84], [1.27, 3.74, 4.11], [0.21, 1.76, 4.24], [0.93, 6.56, 4.82], [3.5, 5.42, 5.15], [2.79, 3.5, 5.69], [3.84, 1.52, 5.86], [1.31, 1.99, 6.1], [2.37, 0.01, 6.24], [1.68, 4.8, 6.85], [4.27, 3.68, 7.11], [4.95, 1.75, 7.69], [3.91, 6.5, 7.86], [1.25, 0.24, 8.09], [0.2, 4.98, 8.22], [0.86, 3.05, 8.85], [3.46, 1.93, 9.1], [2.77, 6.72, 9.67], [3.81, 4.74, 9.83], [1.3, 5.22, 10.09], [2.35, 3.23, 10.22], [1.67, 1.3, 10.83], [4.23, 0.17, 11.11], [4.94, 4.97, 11.64], [3.89, 3.01, 11.83], [1.24, 3.46, 12.1], [0.19, 1.46, 12.2], [0.88, 6.29, 12.76], [3.44, 5.13, 13.07], [2.73, 3.25, 13.67], [3.84, 1.41, 13.84], [1.31, 1.66, 14.05], [2.29, 6.48, 14.2], [1.55, 4.61, 14.7], [4.29, 6.09, 15.21], [3.88, 3.33, 15.63], [4.96, 1.39, 15.65], [0.22, 4.77, 16.24], [1.36, 6.69, 16.22], [1.07, 2.82, 16.48], [3.64, 1.25, 17.18], [2.8, 3.1, 17.64], [3.92, 5.06, 17.79], [1.37, 4.77, 18.03], [2.46, 6.6, 18.22], [1.72, 1.75, 18.78], [4.29, 2.94, 19.1], [4.99, 4.83, 19.7], [3.94, 0.09, 19.78], [1.28, 6.36, 20.05], [0.24, 1.6, 20.21], [0.95, 3.53, 20.76], [3.51, 4.67, 21.07], [2.81, 6.59, 21.66], [3.88, 1.85, 21.79], [1.35, 1.38, 22.04], [2.4, 3.35, 22.21], [1.7, 5.29, 22.78], [4.3, 6.42, 23.03], [4.98, 1.62, 23.65], [3.92, 3.6, 23.79], [1.26, 3.13, 24.02], [0.22, 5.11, 24.19], [0.9, 0.31, 24.77], [3.49, 1.44, 25.03], [2.8, 3.37, 25.64], [3.86, 5.36, 25.78], [1.34, 4.88, 26.02], [2.39, 0.13, 26.18], [1.67, 2.06, 26.73], [4.24, 3.2, 27.06], [4.96, 5.12, 27.63], [3.9, 0.38, 27.77], [1.26, 6.65, 28.03], [0.21, 1.9, 28.15], [0.93, 3.81, 28.69], [3.48, 5.0, 29.04], [2.74, 0.13, 29.63], [3.85, 1.97, 29.78], [1.32, 12.06, 2.1], [2.43, 10.22, 2.24], [1.69, 8.36, 2.84], [4.24, 7.17, 3.19], [4.96, 11.99, 3.73], [3.92, 10.01, 3.84], [1.27, 10.47, 4.11], [0.21, 8.49, 4.24], [0.93, 13.29, 4.82], [3.5, 12.15, 5.15], [2.79, 10.23, 5.69], [3.84, 8.25, 5.86], [1.31, 8.72, 6.1], [2.37, 6.74, 6.24], [1.68, 11.53, 6.85], [4.27, 10.4, 7.11], [4.95, 8.48, 7.69], [3.91, 13.22, 7.86], [1.25, 6.97, 8.09], [0.2, 11.71, 8.22], [0.86, 9.78, 8.85], [3.46, 8.66, 9.1], [2.78, 13.45, 9.67], [3.82, 11.47, 9.84], [1.3, 11.95, 10.09], [2.36, 9.95, 10.22], [1.66, 8.04, 10.81], [4.24, 6.9, 11.1], [4.93, 11.69, 11.66], [3.89, 9.72, 11.85], [1.24, 10.19, 12.1], [0.18, 8.22, 12.18], [0.82, 13.0, 12.85], [3.45, 11.84, 13.08], [2.73, 9.96, 13.68], [3.82, 8.12, 13.88], [1.28, 8.41, 14.02], [2.42, 13.18, 14.26], [1.58, 11.34, 14.74], [4.15, 12.89, 15.38], [3.88, 10.07, 15.63], [5.03, 8.18, 15.67], [0.29, 11.38, 16.32], [1.33, 13.41, 16.3], [1.09, 9.49, 16.48], [3.65, 7.91, 17.11], [2.83, 9.8, 17.64], [3.9, 11.76, 17.83], [1.4, 11.44, 18.07], [2.46, 13.33, 18.21], [1.73, 8.46, 18.78], [4.29, 9.63, 19.09], [4.99, 11.56, 19.69], [3.93, 6.81, 19.78], [1.28, 13.09, 20.03], [0.23, 8.34, 20.21], [0.95, 10.26, 20.77], [3.51, 11.4, 21.06], [2.82, 13.32, 21.66], [3.88, 8.58, 21.79], [1.35, 8.11, 22.03], [2.4, 10.08, 22.21], [1.7, 12.02, 22.77], [4.3, 13.15, 23.03], [4.97, 8.34, 23.66], [3.92, 10.33, 23.79], [1.26, 9.86, 24.02], [0.22, 11.84, 24.19], [0.9, 7.04, 24.77], [3.49, 8.17, 25.03], [2.8, 10.1, 25.64], [3.86, 12.08, 25.78], [1.34, 11.61, 26.02], [2.39, 6.86, 26.18], [1.67, 8.78, 26.73], [4.24, 9.93, 27.06], [4.96, 11.85, 27.63], [3.9, 7.11, 27.77], [1.26, 13.38, 28.03], [0.21, 8.63, 28.15], [0.93, 10.54, 28.69], [3.48, 11.72, 29.04], [2.74, 6.86, 29.63], [3.85, 8.7, 29.78], [4.68, 5.93, 14.32]], "top_of_the_easiest_route_A": [[0.21, 5.35, 0.28], [1.34, 3.4, 0.32], [1.04, 0.57, 0.55], [3.63, 2.12, 1.24], [2.77, 0.28, 1.68], [3.86, 5.07, 1.89], [1.31, 1.71, 29.99], [2.4, 3.64, 30.2], [1.54, 5.49, 30.64], [4.13, 3.94, 31.33], [3.83, 0.04, 31.56], [4.97, 1.99, 31.6], [0.21, 12.08, 0.28], [1.34, 10.13, 0.32], [1.04, 7.3, 0.55], [3.63, 8.85, 1.24], [2.77, 7.01, 1.68], [3.86, 11.8, 1.89], [1.31, 8.43, 29.99], [2.4, 10.37, 30.2], [1.54, 12.22, 30.64], [4.13, 10.67, 31.33], [3.83, 6.77, 31.56], [4.97, 8.72, 31.6], [1.32, 5.33, 2.1], [2.43, 3.5, 2.24], [1.69, 1.63, 2.84], [4.24, 0.44, 3.19], [4.96, 5.26, 3.72], [3.92, 3.28, 3.84], [1.27, 3.74, 4.11], [0.21, 1.76, 4.24], [0.93, 6.57, 4.82], [3.5, 5.42, 5.15], [2.79, 3.5, 5.69], [3.84, 1.52, 5.86], [1.31, 1.99, 6.1], [2.37, 0.01, 6.24], [1.68, 4.8, 6.84], [4.27, 3.68, 7.11], [4.95, 1.75, 7.68], [3.91, 6.5, 7.86], [1.25, 0.24, 8.08], [0.2, 4.98, 8.21], [0.87, 3.06, 8.84], [3.48, 1.92, 9.1], [2.77, 6.72, 9.66], [3.82, 4.74, 9.84], [1.3, 5.22, 10.07], [2.36, 3.23, 10.2], [1.65, 1.31, 10.78], [4.21, 0.16, 11.13], [4.93, 4.97, 11.66], [3.89, 2.99, 11.84], [1.25, 3.46, 12.08], [0.19, 1.47, 12.16], [0.9, 6.28, 12.77], [3.46, 5.09, 13.11], [2.7, 3.22, 13.66], [3.81, 1.41, 13.87], [1.25, 1.67, 14.0], [2.35, 6.43, 14.23], [1.53, 4.57, 14.72], [4.17, 6.17, 15.37], [3.85, 3.33, 15.65], [4.97, 1.38, 15.67], [0.17, 4.76, 16.21], [1.33, 6.68, 16.25], [1.15, 2.58, 16.46], [3.67, 1.24, 17.23], [2.82, 3.1, 17.69], [3.87, 5.04, 17.84], [1.33, 4.71, 17.99], [2.43, 6.59, 18.2], [1.74, 1.74, 18.83], [4.28, 2.94, 19.13], [4.98, 4.84, 19.7], [3.94, 0.08, 19.81], [1.28, 6.34, 20.02], [0.22, 1.6, 20.22], [0.96, 3.52, 20.76], [3.52, 4.67, 21.08], [2.82, 6.59, 21.66], [3.87, 1.85, 21.81], [1.35, 1.38, 22.05], [2.4, 3.35, 22.22], [1.7, 5.29, 22.77], [4.3, 6.42, 23.04], [4.97, 1.61, 23.66], [3.92, 3.6, 23.8], [1.26, 3.13, 24.02], [0.22, 5.11, 24.2], [0.9, 0.31, 24.78], [3.49, 1.44, 25.04], [2.8, 3.37, 25.64], [3.86, 5.36, 25.78], [1.34, 4.88, 26.02], [2.38, 0.13, 26.19], [1.67, 2.05, 26.73], [4.24, 3.2, 27.06], [4.96, 5.12, 27.64], [3.9, 0.38, 27.77], [1.25, 6.65, 28.04], [0.21, 1.9, 28.15], [0.93, 3.81, 28.69], [3.48, 5.0, 29.04], [2.74, 0.13, 29.63], [3.85, 1.97, 29.78], [1.32, 12.06, 2.1], [2.43, 10.23, 2.24], [1.69, 8.36, 2.84], [4.24, 7.17, 3.19], [4.96, 11.99, 3.72], [3.92, 10.01, 3.84], [1.27, 10.47, 4.11], [0.21, 8.49, 4.24], [0.93, 13.3, 4.82], [3.5, 12.15, 5.15], [2.79, 10.23, 5.69], [3.84, 8.25, 5.86], [1.31, 8.72, 6.1], [2.37, 6.74, 6.24], [1.68, 11.53, 6.84], [4.27, 10.4, 7.11], [4.95, 8.48, 7.68], [3.91, 13.22, 7.86], [1.25, 6.97, 8.08], [0.2, 11.71, 8.22], [0.87, 9.78, 8.84], [3.47, 8.66, 9.1], [2.78, 13.44, 9.66], [3.82, 11.47, 9.83], [1.3, 11.94, 10.08], [2.36, 9.96, 10.21], [1.65, 8.04, 10.8], [4.2, 6.89, 11.12], [4.95, 11.7, 11.65], [3.89, 9.74, 11.84], [1.24, 10.19, 12.11], [0.19, 8.19, 12.19], [0.9, 13.01, 12.75], [3.46, 11.84, 13.09], [2.69, 9.99, 13.65], [3.75, 8.12, 13.8], [1.26, 8.4, 14.05], [2.4, 13.21, 14.19], [1.58, 11.4, 14.77], [4.15, 12.88, 15.39], [3.88, 10.05, 15.61], [4.83, 8.11, 15.56], [0.17, 11.43, 16.23], [1.42, 13.65, 16.27], [1.04, 9.52, 16.5], [3.58, 7.98, 17.15], [2.76, 9.82, 17.65], [3.87, 11.75, 17.84], [1.33, 11.55, 17.99], [2.49, 13.32, 18.28], [1.7, 8.47, 18.79], [4.27, 9.63, 19.11], [4.98, 11.53, 19.69], [3.93, 6.82, 19.77], [1.29, 13.08, 20.07], [0.23, 8.33, 20.22], [0.96, 10.26, 20.75], [3.52, 11.4, 21.08], [2.81, 13.32, 21.69], [3.87, 8.57, 21.8], [1.35, 8.1, 22.03], [2.4, 10.08, 22.21], [1.7, 12.01, 22.79], [4.3, 13.14, 23.05], [4.97, 8.34, 23.66], [3.92, 10.33, 23.8], [1.26, 9.85, 24.02], [0.22, 11.84, 24.2], [0.91, 7.04, 24.77], [3.49, 8.17, 25.04], [2.8, 10.1, 25.64], [3.86, 12.08, 25.78], [1.34, 11.61, 26.02], [2.39, 6.86, 26.19], [1.67, 8.78, 26.73], [4.24, 9.93, 27.06], [4.96, 11.85, 27.64], [3.9, 7.11, 27.77], [1.25, 13.37, 28.04], [0.21, 8.63, 28.15], [0.93, 10.54, 28.69], [3.48, 11.72, 29.04], [2.74, 6.86, 29.64], [3.85, 8.7, 29.78], [-3.66, 8.09, 16.43]]}, "run_times": ["search for forms and paths on the learned potential PET-MAD (193 atoms): 6,256 s on 16 vCPUs (AMD EPYC 9755).", "r²SCAN relaxations of forms, paths and saddles in the DFT code, 51 runs (193 atoms): 21 to 70 s each on one H100.", "search for forms and paths on the learned potential PET-MAD, 9 runs (193 to 241 atoms): 2 to 3,423 s each on 8 vCPUs (AMD EPYC, AMD EPYC 9755, Intel Xeon).", "r²SCAN single point, with a search for lower electronic states, in the DFT code, 20 runs (192 to 241 atoms): 26 to 37 s each on one H100.", "HSE06 stresses of the perfect crystal, for its lattice, in the DFT code (12 atoms): 42 s on 16 vCPUs (AMD EPYC).", "HSE06 single point, with a search for lower electronic states, in the DFT code, 5 runs (193 to 241 atoms): 75 to 90 s each on one H100.", "r²SCAN electronic permittivity of the perfect crystal (12 atoms): 29 s on 16 vCPUs (AMD EPYC).", "DD-PBE0 stresses of the perfect crystal, for its lattice, in the DFT code (12 atoms): 34 s on 16 vCPUs (AMD EPYC).", "DD-PBE0 single point, with a search for lower electronic states, in the DFT code, 5 runs (193 to 241 atoms): 92 to 97 s each on one H100.", "PBEsol stresses of the perfect crystal, for its lattice, in the DFT code (12 atoms): 10 s on 16 vCPUs (AMD EPYC).", "PBEsol single point, with a search for lower electronic states, in the DFT code, 6 runs (192 to 241 atoms): 16 to 21 s each on one H100.", "HSE06 single point, with a search for lower electronic states, in the DFT code, 2 runs (192 to 240 atoms): 72 to 86 s each on one H200.", "DD-PBE0 single point, with a search for lower electronic states, in the DFT code, 2 runs (192 to 240 atoms): 82 to 99 s each on one H200.", "r²SCAN band edges of the perfect crystal (12 atoms): 5 s on 16 vCPUs (AMD EPYC).", "HSE06 band edges of the perfect crystal (12 atoms): 14 s on 16 vCPUs (AMD EPYC).", "DD-PBE0 band edges of the perfect crystal (12 atoms): 16 s on 16 vCPUs (AMD EPYC).", "PBEsol band edges of the perfect crystal (12 atoms): 4 s on 16 vCPUs (AMD EPYC).", "r²SCAN relaxations of forms, paths and saddles in the DFT code, 34 runs (241 atoms): 134 to 5,924 s each on 16 vCPUs (AMD EPYC 9755, Intel Xeon 6975P-C, Intel Xeon Platinum 8375C, Intel Xeon Platinum 8488C).", "PBEsol single point, with a search for lower electronic states, in the DFT code (240 atoms): 21 s on one H200."]}